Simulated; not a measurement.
{"formula": "Al2Te5", "space_group": "I4/m", "property": "Seebeck coefficient against doping and temperature", "of": {"carriers": "holes"}, "method": {"name": "Boltzmann equation at a constant relaxation time, on HSE06's bands with spin–orbit coupling, as our own script fitted them to its levels and r²SCAN's", "program": "The DFT code and BoltzTraP2 26.3.1", "known_error": "In our only tests with gaps over 1 eV in r²SCAN, on three oxides and TiCoSb, whose gaps reach 2.2 eV, it fell short of all 14 measured coefficients, typically by a third."}, "notes": ["BoltzTraP2 interpolated the bands from 443 k-points that symmetry leaves distinct, and misses further points near the edges by about 1 meV.", "Each mass is that of one parabolic band with as many holes and the same conductivity or Seebeck coefficient.", "The values without an axis are for grains of all orientations side by side.", "While one sign of carrier conducts, the coefficient depends on how the relaxation time changes with energy, and not on its length. The second set of values has scattering in proportion to the density of states, which in doped crystals missed measurements by more, nearly always falling short, and sometimes had the wrong sign.", "The highest power factor is sought among the dopings of 10¹⁷ to 10²¹ per cm³ that give the coefficient the carriers' own sign, and leave the Fermi level within 0.5 eV of the gap.", "Doping only moves the Fermi level in the static crystal's bands, which is crude at 10²¹ per cm³. Phonon drag and polarons are left out, and whether the crystal can be so doped or so heated isn't calculated.", "The remaining notes are on the crystal's structure and ground state.", "The gap in r²SCAN+rVV10 is typically 20 to 30% too narrow, by our tests.", "With spin–orbit coupling a gap in r²SCAN+rVV10 is usually too narrow, so it needn't be nearer the real one than the gap without."], "caution": "Some of these results are doubtful; see the notes after them.", "values": {"net_doping_per_cm3": [1e+18, 1e+19, 1e+20, 1e+21], "seebeck_coefficient_microvolt_per_K": {"300 K": [635, 437, 243, 72], "600 K": [706, 507, 310, 119], "900 K": [739, 541, 343, 146]}, "seebeck_coefficient_with_scattering_by_density_of_states_microvolt_per_K": {"300 K": [574, 378, 196, 49], "600 K": [668, 470, 274, 93], "900 K": [708, 511, 314, 121]}, "seebeck_coefficient_by_axis_microvolt_per_K": {"a": {"300 K": [637, 439, 245, 72], "600 K": [706, 508, 310, 118], "900 K": [739, 540, 342, 144]}, "c": {"300 K": [612, 414, 225, 72], "600 K": [701, 503, 307, 127], "900 K": [747, 550, 352, 163]}}, "conductivity_over_relaxation_time_1e18_per_ohm_m_s": {"300 K": [0.053, 0.53, 5.2, 44], "600 K": [0.045, 0.45, 4.4, 39], "900 K": [0.038, 0.38, 3.7, 33]}, "conductivity_over_relaxation_time_by_axis_1e18_per_ohm_m_s": {"a": {"300 K": [0.072, 0.72, 7.1, 61], "600 K": [0.062, 0.62, 6.1, 53], "900 K": [0.052, 0.52, 5.2, 45]}, "c": {"300 K": [0.015, 0.15, 1.3, 10], "600 K": [0.011, 0.11, 1.1, 9.2], "900 K": [0.0095, 0.094, 0.93, 8.4]}}, "undoped_seebeck_coefficient_microvolt_per_K": {"900 K": 49}, "undoped_seebeck_coefficient_with_scattering_by_density_of_states_microvolt_per_K": {"900 K": -606}, "undoped_seebeck_coefficient_by_axis_microvolt_per_K": {"a": {"900 K": 146}, "c": {"900 K": -458}}, "undoped_conductivity_over_relaxation_time_1e18_per_ohm_m_s": {"900 K": 0.00077}, "undoped_conductivity_over_relaxation_time_by_axis_1e18_per_ohm_m_s": {"a": {"900 K": 0.00097}, "c": {"900 K": 0.00037}}, "undoped_carriers_of_each_sign_per_cm3": {"900 K": 1e+16}, "fermi_level_below_the_valence_band_top_eV": {"300 K": [-0.12, -0.06, 0.0, 0.11], "600 K": [-0.31, -0.19, -0.07, 0.09], "900 K": [-0.51, -0.33, -0.15, 0.06]}, "conductivity_mass_in_electron_masses": {"300 K": [0.53, 0.53, 0.54, 0.64], "600 K": [0.63, 0.63, 0.64, 0.73], "900 K": [0.74, 0.74, 0.75, 0.85]}, "seebeck_mass_in_electron_masses": {"300 K": [3.0, 3.0, 3.0, 2.5], "600 K": [2.6, 2.6, 2.6, 2.2], "900 K": [2.2, 2.2, 2.2, 2.0]}, "highest_power_factor_over_relaxation_time_1e10_W_per_m_K2_s": {"300 K": 36, "600 K": 63, "900 K": 75}, "doping_at_that_power_factor_per_cm3": {"300 K": 3e+20, "600 K": 5e+20, "900 K": 6e+20}, "seebeck_coefficient_at_that_power_factor_microvolt_per_K": {"300 K": 164, "600 K": 177, "900 K": 185}, "gap_of_these_bands_eV": 1.58}, "structure": {"cell": {"a": 8.051, "c": 6.874}, "sites": [["Al", "4d", 0, 0.5, 0.25], ["Te", "2a", 0, 0, 0], ["Te", "8h", 0.1827, 0.3299, 0]], "relaxed_in": "r²SCAN+rVV10", "starting_structure": "a calculated one from the Alexandria database"}, "ground_state": {"method": "r²SCAN+rVV10", "program": "dft", "energy_above_hull_meV_per_atom": 0, "magnetic_order": "none"}, "notes_on_the_results": {"notes": ["The bands are r²SCAN's, corrected by a fit to HSE06's own levels at 50 k-points. Near the edges the fit misses a point that is left out of it by about 10 meV, on average.", "The bands have a gap of 1.58 eV, against a gap of 1.31 eV in r²SCAN with spin–orbit coupling.", "Within 0.3 eV of their top, the valence bands have maxima at a point near k = (0.31, 0.17, 0.14) (8 valleys), at the zone-boundary point k = (0.5, 0.5, 0) (2 valleys, 0.02 eV lower), at a point near k = (0.21, 0.18, 0) (4 valleys, 0.23 eV lower) and at a point near k = (1, 0, 0.08) (2 valleys, 0.26 eV lower). Here k is in the reciprocal axes of the conventional cell. Valleys with a barrier of under 15 meV between them count as one.", "The undoped values hang on the gap, and the coefficient above all on the assumption that electrons and holes have the same relaxation time. At 900 K the two sets disagree even in its sign, so the bands alone don't settle it. At 900 K they hold only for a perfect crystal, since a real one's defects can outnumber so few carriers. At 900 K the coefficient can be tens of μV/K off, since the sums count no state over 18 kT from the Fermi level. At 300 and 600 K the gap is too wide for the sums to give them."]}, "run_times": {"this_property": ["r²SCAN single point, 2 runs (7 atoms): 4 s (45 k-points) and 8 s (192 k-points) on 4 vCPUs (AMD EPYC).", "r²SCAN single point with band energies, 4 runs (7 atoms, 45 k-points): from 6 s (bands at 14 k-points) to 11 s (bands at 39 k-points) on 4 vCPUs (AMD EPYC), summing to 35 s.", "r²SCAN+SOC single point with band energies, 6 runs (7 atoms, 45 k-points): from 7 s (bands at 32 k-points) to 24 s (bands at 94 k-points) on 16 vCPUs, summing to 92 s.", "r²SCAN+SOC single point with band energies (7 atoms, 45 k-points, bands at 6 k-points): 13 s on 4 vCPUs (Intel Xeon).", "Gaussian-process model of a hybrid's correction to the bands, 4 runs: 1 to 2 s each on 4 vCPUs, summing to 5 s.", "HSE06+SOC single point with band energies, 3 runs (7 atoms, 3×3×3 k-mesh, light settings): from 53 s (bands at 13 k-points) to 61 s (bands at 18 k-points) on 16 vCPUs (AMD EPYC), summing to 2.8 min.", "BoltzTraP2, band interpolation and Boltzmann transport (7 atoms, 7 bands, 443 irreducible k-points): 5 s on 4 vCPUs (Intel Xeon).", "BoltzTraP2, band interpolation and search for valleys (7 atoms, 7 bands, 443 irreducible k-points): 3 s on 4 vCPUs (Intel Xeon).", "Together these used 74 vCPU-minutes."]}}